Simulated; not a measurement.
{"formula": "CsK2BS3", "space_group": "Pmmn", "property": "refractive index and optical absorption", "method": {"name": "r²SCAN+rVV10 by independent particles, moved to HSE06's gap, without excitons, local fields, phonons or spin–orbit coupling", "program": "dft", "known_error": "In our tests on 54 crystals with direct gaps over 1.2 eV, it missed the refractive index measured below the gap by 3% on average, while Abbe numbers were about a quarter too high, and absorption near the edge was often only half the measured."}, "notes": ["Local fields, which are strong in a molecule or a molecular ion, would lower the index most along its bonds, and can halve the birefringence.", "The onsets share the error of HSE06's gap. In our tests on 150 semiconductors to which it gave 1 to 4 eV, HSE06 missed the measured gap by 0.3 eV on average, and was up to about 1 eV too narrow in ionic ones.", "The remaining notes are on the crystal's structure and ground state.", "The gap in r²SCAN+rVV10 is typically 20 to 30% too narrow, by our tests."], "values": {"refractive_index_at_long_wavelengths": 1.83, "electronic_permittivity": 3.34, "refractive_index_at_589_nm": 1.88, "refractive_index_at_589_nm_by_polarisation": {"along a": 1.93, "along b": 1.75, "along c": 1.96}, "birefringence_at_long_wavelengths": 0.18, "birefringence_at_589_nm": 0.215, "abbe_number": 20, "onset_of_direct_absorption_at_1_per_μm_eV": 4.18, "onset_above_band_gap_eV": 0.64, "onset_of_direct_absorption_at_10_per_μm_eV": 4.75, "direct_absorption_at_589_nm_per_μm": 0, "efficiency_of_an_ideal_solar_cell_0.5_μm_thick_by_direct_absorption_percent": 0.0}, "structure": {"origin_choice": 2, "cell": {"a": 7.397, "b": 7.825, "c": 7.376}, "sites": [["Cs", "2a", 0.25, 0.25, 0.0694], ["K", "4e", 0.25, 0.5273, 0.6141], ["B", "2b", 0.25, 0.75, 0.2014], ["S", "2b", 0.25, 0.75, 0.9552], ["S", "4f", 0.536, 0.25, 0.6723]], "relaxed_in": "r²SCAN+rVV10", "starting_structure": "a calculated one, made by putting other elements into a structure from the Materials Project or the Crystallography Open Database and relaxing it with the learned potential PET-OMat"}, "ground_state": {"method": "r²SCAN+rVV10", "program": "dft", "energy_above_hull_meV_per_atom": 43, "magnetic_order": "none"}, "notes_on_the_results": {"notes": ["Every transition is moved up by 0.63 eV, which makes the least direct gap 3.82 eV, as in HSE06. The band gap in HSE06 is 3.53 eV, and without phonons nothing is absorbed between the two.", "The transition across r²SCAN+rVV10's least direct gap, at Γ, is weak: its Kane energy 2|p|²/m is 0.03 eV, as a mean over polarisations (0.10 along a, 0.00 along b and 0.00 along c). That is summed over the 2 transitions within about 0.03 eV of the lowest. The first transition at that point whose mean Kane energy is 1 eV or more lies 0.80 eV higher.", "Direct absorption that is under 1 per μm, but can still matter in a thick piece, begins at the least direct gap of 3.82 eV.", "Some polarisation reaches 1 per μm at 4.13 eV, and at 4.74 eV all of them do, a spread of 0.61 eV. By axis, it is first reached at 4.13 eV along a, 4.74 eV along b and 4.21 eV along c.", "Up to 11 eV, the mean ε₂, smoothed by 0.1 eV, has peaks of 5.3 at 5.2 eV, 3.4 at 6.8 eV, 3.8 at 8.9 eV and 3.7 at 9.7 eV."]}, "run_times": {"this_property": ["HSE06 single point with band energies (14 atoms, 3×3×3 k-mesh, bands at 7 k-points): 30 s on 16 vCPUs (Intel Xeon).", "r²SCAN+rVV10 single point with independent-particle optics (14 atoms, 36 k-points, 18-point k-mesh for the optics, 123 bands, k·p interpolation between the k-points): 53 s on 4 vCPUs (Intel Xeon).", "r²SCAN+rVV10 single point with independent-particle optics (14 atoms, 36 k-points, 1 k-point for the optics, 32 empty bands): 32 s on 4 vCPUs (Intel Xeon).", "Together these used 14 vCPU-minutes."]}}